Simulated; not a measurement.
{"formula": "Cu2CoSiS4", "space_group": "I-42m", "property": "effective masses", "method": {"name": "r²SCAN without spin–orbit coupling or phonons, as the bare bands' conductivity masses, averaged over each edge's carriers at 300 K", "program": "The DFT code and BoltzTraP2 26.3.1", "known_error": "We have no test on magnets or on bands as narrow as its electrons', whose masses depend strongly on the functional, and whose real carriers often hop as small polarons."}, "notes": ["A carrier's mass is the harmonic mean over directions.", "The distance to the next band is the least at one k-point, among the states within 0.1 eV of the edge.", "The masses are averaged over magnetic domains.", "The moments are held in their order, which a real crystal may have lost at 300 K. Another order, even of nearly the same energy, can halve or double a heavy mass.", "Values are capped at 50 mₑ. A heavier mass is only rough, and the interpolation's noise can make it far too light.", "The remaining notes are on the crystal's structure and ground state.", "r²SCAN can choose the wrong magnetic order, or give one to a crystal that really has none."], "caution": "Some of these results are doubtful; see the notes after them.", "values": {"electron_mass_mₑ": 3.2, "electron_masses_by_direction_mₑ": {"in the ab plane": 3.3, "along c": 3.0}, "electron_density_of_states_mass_mₑ": 4.2, "effective_density_of_conduction_states_at_300_K_per_cm3": 2.2e+20, "distance_to_the_next_conduction_band_of_its_spin_eV": 0.06, "hole_mass_mₑ": 1.1, "hole_masses_by_direction_mₑ": {"in the ab plane": 0.72, "along c": "over 50"}, "hole_density_of_states_mass_mₑ": 2.7, "effective_density_of_valence_states_at_300_K_per_cm3": 1.1e+20, "distance_to_the_next_valence_band_of_its_spin_eV": 0.41}, "structure": {"cell": {"a": 5.195, "c": 10.418}, "sites": [["Cu", "4d", 0, 0.5, 0.25], ["Co", "2a", 0, 0, 0], ["Si", "2b", 0, 0, 0.5], ["S", "8i", 0.2376, 0.2376, 0.3785]], "relaxed_in": "r²SCAN", "starting_structure": "a measured one from the Crystallography Open Database"}, "ground_state": {"method": "r²SCAN", "program": "dft", "energy_above_hull_meV_per_atom": 0, "magnetic_order": "antiferromagnetic"}, "notes_on_the_results": {"notes": ["Holes: 0.72 mₑ in the ab plane and 79 along c, with a harmonic mean of 1.07. Their density-of-states mass, with all bands and valleys, is 2.74 mₑ. At the edge's own wavevector, the next band of its spin lies 0.61 eV lower. Among the states within 0.1 eV of the edge, that vertical distance falls to about 0.41 eV.", "The gap of these bands, 0.55 eV, is well under HSE06's, 1.97, but HSE06 can overstate the gaps of such compounds, so either may be the nearer.", "The real crystal may be a metal, without these band edges.", "The magnetic cell is twice as large as the crystal's primitive cell. That folds the bands, so the next band can be the same one, brought from another wavevector.", "The remaining notes are on the crystal's structure and ground state.", "Without a U, the gap in r²SCAN of a compound with moments on an open d shell can be several times too narrow."]}, "run_times": {"this_property": ["r²SCAN single point with band energies, 5 runs (16 atoms, 144 k-points, spin-polarised): from 61 s (bands at 57 k-points) to 3.5 min (bands at 320 k-points) on 16 vCPUs, summing to 9.8 min.", "BoltzTraP2, band interpolation and Boltzmann transport (16 atoms, 12 bands, 580 irreducible k-points): 7 s on 4 vCPUs (Intel Xeon).", "Together these used 2.6 vCPU-hours."]}}